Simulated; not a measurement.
{"formula": "CsRbMnBr4", "space_group": "P2_1/m", "property": "refractive index and optical absorption", "method": {"name": "r²SCAN+U+rVV10 by independent particles, moved to HSE06's gap, without excitons, local fields, phonons or spin–orbit coupling", "program": "dft", "known_error": "We have no test on magnets, and in our tests on 54 other crystals with direct gaps over 1.2 eV, it missed the refractive index measured below the gap by 3% on average."}, "notes": ["In a magnet one shift for all transitions is crude, and those within an ion's own shell, which colour many such crystals, are missing.", "The onsets share the error of HSE06's gap. We have no test on such salts of divalent manganese, and in our tests on ten ionic halides without moments, to which it gave 4 to 6 eV, HSE06 was 1.1 to 2.6 eV narrower than the measured band gap.", "The remaining notes are on the crystal's structure and ground state.", "In our tests on five chlorides and bromides, the gap in r²SCAN with a U was up to 1.5 eV too narrow.", "r²SCAN+U+rVV10 can choose the wrong magnetic order, or give one to a crystal that really has none."], "values": {"refractive_index_at_long_wavelengths": 1.72, "electronic_permittivity": 2.96, "refractive_index_at_589_nm": 1.75, "refractive_index_at_589_nm_by_polarisation": {"along b": 1.75, "at 37° from a": 1.75, "at 15° from c": 1.76}, "birefringence_at_long_wavelengths": 0.013, "birefringence_at_589_nm": 0.014, "abbe_number": 33, "onset_of_direct_absorption_at_1_per_μm_eV": 4.92, "onset_above_band_gap_eV": 0.23, "onset_of_direct_absorption_at_10_per_μm_eV": 5.69, "direct_absorption_at_589_nm_per_μm": 0, "efficiency_of_an_ideal_solar_cell_0.5_μm_thick_by_direct_absorption_percent": 0.0}, "structure": {"cell": {"a": 6.977, "b": 7.578, "c": 10.365, "beta": 111.75}, "sites": [["Cs", "2e", 0.1733, 0.25, 0.4056], ["Rb", "2e", 0.3083, 0.25, 0.9701], ["Mn", "2e", 0.6815, 0.25, 0.7824], ["Br", "2e", 0.8621, 0.25, 0.0428], ["Br", "2e", 0.9137, 0.25, 0.6505], ["Br", "4f", 0.5509, 0.4883, 0.2757]], "relaxed_in": "r²SCAN+U+rVV10 (U = 1.7 eV on Mn)", "starting_structure": "a calculated one from the Alexandria database"}, "ground_state": {"method": "r²SCAN+U+rVV10", "program": "dft", "energy_above_hull_meV_per_atom": 28, "magnetic_order": "antiferromagnetic"}, "notes_on_the_results": {"notes": ["Every transition is moved up by 0.62 eV, which makes the least direct gap 4.68 eV, as in HSE06. That is also its band gap.", "The transition across r²SCAN+U+rVV10's least direct gap, at Γ, is weak: its Kane energy 2|p|²/m is 0.98 eV, as a mean over polarisations. The first transition at that point whose mean Kane energy is 1 eV or more lies 0.35 eV higher.", "Some polarisation reaches 1 per μm at 4.72 eV, and at 5.23 eV all of them do, a spread of 0.51 eV. The first polarisation lies along b and the last at 8° from c, 90° apart.", "Up to 12 eV, the mean ε₂, smoothed by 0.1 eV, has peaks of 2.4 at 6.2 eV and 4.5 at 8.2 eV."]}, "run_times": {"this_property": ["HSE06 single point with band energies (14 atoms, 12 k-points, bands at 7 k-points, spin-polarised): 40 s on 16 vCPUs (AMD EPYC).", "r²SCAN+U+rVV10 single point with independent-particle optics (14 atoms, 72 k-points, 158 bands, k·p interpolation between the k-points, spin-polarised): 2.7 min on 16 vCPUs (Intel Xeon).", "r²SCAN+U+rVV10 single point with independent-particle optics (14 atoms, 72 k-points, 1 k-point for the optics, 50 empty bands, spin-polarised): 85 s on 16 vCPUs (AMD EPYC).", "Together these used 76 vCPU-minutes."]}}